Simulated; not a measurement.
{"film": "amorphous sp²-bonded BN", "guest": "Ca", "charge": "0", "method": "Plane-wave PAW DFT in our DFT code, at Γ, in fixed periodic cells with one added atom of the guest. Many starts were proposed by a learned potential, and r²SCAN found every structure here, with a cutoff of 330 eV, coarse grids and a held total spin. Energies are single points at those structures, with a free spin and the program's search for lower electronic states, in r²SCAN, r²SCAN+rVV10 and PBEsol at 570 eV, and in HSE06 and DD-PBE0 at 510 eV. (The cutoffs are smooth, and the program's warnings quote their upper ends, 10% higher.) Another method may prefer another site, spin or path than r²SCAN's. DD-PBE0 is PBE0 with 1/ε∞ of exact exchange, here 0.27. A full shell with a wide gap was tested for a magnetic state only in r²SCAN. There is no spin–orbit coupling, and no thermal or zero-point term. A cell's highest filled and lowest empty Kohn–Sham levels are given where they lie at the guest, shifted for its images, which can put them outside the gap.", "cells": "The film is modelled by 5 periodic cells, with no surface, which were chosen from 12 for a low energy and a wide gap. Each was built from chosen groups, with no dangling bond, by Wooten, Winer and Weaire's bond switching on our own rough springs, at a chosen 2.1 g/cm³, so its chemistry is assumed, and a deposited film has more defects. The learned potential PET-MAD-S 1.6 then relaxed each, with or without a brief anneal, and kept whichever of 20 or more local disturbances lowered it, and r²SCAN+rVV10 relaxed it to zero stress. This record uses 3 of them.", "check_against_measurements": "This film and charge haven't been checked. In the method's main check, which it missed, singly charged ions' barriers in SiO₂ and As₂Se₃ were about a quarter too low. Six looser comparisons were from 56% too low to 31% too high, and four disputed or doubtful measurements were missed by factors of 2 to 9.", "known_errors": "Cells' barriers scatter by a median 21% of their mean. A missed chain leaves a barrier too high, and a missed site too low. Searched twice as hard from another seed, 11 barriers under 2.8 eV moved by a mean of 7% (37% at worst). Higher ones are usually too high: 11 moved by a mean of 12% (39% at worst), mostly downwards. The RPA, at r²SCAN's structures, differed from 113 full shells' barriers by a mean of 4%, and VASP's r²SCAN from 14 barriers by 1%. In cells four times as large, 9 barriers at charge +1 moved by a mean of 1.4%, and 3 other saddles weren't found again. Real films have rarer and deeper traps, and other defects, than a few small cells do.", "film_alone": {"atoms_in_a_cell": {"B": 66, "N": 66}, "density_g_per_cm3": 2.14, "r²SCAN_permittivity_at_Γ_as_a_median_of_three_cells": {"static": 5.74, "optical": 3.69}, "gap_at_Γ_eV": {"r²SCAN": 2.53, "r²SCAN+rVV10": 2.5, "PBEsol": 1.99, "HSE06": 3.39, "DD-PBE0": 4.33}, "flaws_summed_over_these_cells": {"B with 4 bonds": 2}}, "definitions": "A cell's barrier is the highest top on the lowest chain of hops found that takes the guest from its lowest site to a site at least 10 Å away, and counts from the lowest site. The search, in r²SCAN, pulled the guest from the low sites in many directions, ran elastic bands between some of them, converged the saddles that mattered, and relaxed to both sides of each. The other methods were run only at the first site and r²SCAN's one or two highest tops, so they can miss their own highest. It's that atom's own barrier, with no field and no other defect. The charge is the whole cell's, and the barrier has no correction for its images. The film's strain energy is that of its atoms as they stand, with the guest taken away, over the untouched film. Its lasting change compares the last site with the first, each emptied and relaxed. Two of the film's atoms count as bonded up to 0.33 Å over their covalent radii's sum, unless both are Si, Ge, B or P and they share two or more N, O or C neighbours. A bond is listed as broken or made only if their distance also changes by over 0.5 Å, and a metal's contacts with metals, Si or Ge aren't listed.", "this_charge's_mean_energy_over_the_stablest_at_mid-gap_eV": {"r²SCAN": 0.0, "HSE06": 0.0}, "mean_barrier_eV": {"r²SCAN": 2.82, "r²SCAN+rVV10": 2.82, "PBEsol": 2.42, "HSE06": 2.76, "DD-PBE0": 2.78}, "methods_spread_percent_of_r²SCAN's": 14, "methods_agree_on_the_cells'_order": false, "rates": {"about": "log₁₀ of the rate a second of such a move, from each method's mean barrier, with an assumed prefactor of 10¹³ a second, no field, and the film and the charge unchanged. An error of 0.2 eV is 1.5 powers of ten at 400 °C.", "100 °C": {"r²SCAN": -25.1, "r²SCAN+rVV10": -25.1, "PBEsol": -19.7, "HSE06": -24.3, "DD-PBE0": -24.5, "r²SCAN's_slowest_and_fastest_cells": [-33.5, -11.2]}, "400 °C": {"r²SCAN": -8.1, "r²SCAN+rVV10": -8.1, "PBEsol": -5.1, "HSE06": -7.7, "DD-PBE0": -7.8, "r²SCAN's_slowest_and_fastest_cells": [-12.8, -0.4]}}, "by_cell": {"cell 1": {"search": "3 paths that a learned potential proposed, 189 pulls (23 of them drawing together atoms of the film that had lost a bond) and 6 bands met 74 sites and 20 converged saddles, in 10,596 force calls, of which the last 3,797 gained little or nothing.", "barrier_eV": {"r²SCAN": 1.79, "r²SCAN+rVV10": 1.8, "PBEsol": 1.51, "HSE06": 1.75, "DD-PBE0": 1.76}, "r²SCAN": {"lowest_site": {"film's_bonds_changed": {"broken": {"B–N": 3}, "made": {"B–N": 3, "B–B": 1}}, "neighbours_Å": "N 2.41, N 2.47, B 2.54, N 2.58, N 2.80", "guest's_Bader_charge_e": 1.59, "cell's_moment_μB": 0, "film's_strain_energy_eV": 3.27, "atoms_within_3.6_Å_of_the_guest_xyz": "N -1.18 1.93 -0.83; N -2.00 -0.47 1.37; B 0.03 -0.82 -2.40; N -0.82 -2.45 0.11; N 2.31 -1.20 1.04; N -0.10 0.58 -2.77; B -1.62 -2.00 1.31; N -1.23 -1.51 -2.15; B -0.82 1.71 -2.30; N 1.37 -1.29 -2.40; B 2.09 -0.31 2.27; B 1.97 -2.50 0.50; B -1.32 -2.68 -1.27; B -1.58 -0.59 2.78; B -2.67 1.79 -0.75; B -3.29 -0.27 0.62; N -3.28 0.42 -0.63; N -0.70 -1.81 2.78; N 2.51 1.06 2.15; B -0.97 3.34 -0.34"}, "highest_top": {"distance_from_the_lowest_site_Å": 8.9, "film's_bonds_changed_since_then": {"broken": {"B–N": 1}, "made": {"B–N": 1}}, "neighbours_Å": "B 2.35, N 2.36, N 2.47, N 2.47, B 2.56, B 2.62, N 2.80", "guest's_Bader_charge_e": 1.47, "cell's_moment_μB": 0, "film's_strain_energy_eV": 3.42}, "hops": [{"top_eV": 1.06, "neighbours_at_the_top_Å": "N 2.30, B 2.55, N 2.68, B 2.90", "next_site_eV": 0.3, "neighbours_there_Å": "N 2.30, N 2.62, N 2.79, N 2.81, N 2.85", "guest_moves_Å": 5.3, "film's_largest_move_Å": 0.5, "lesser_sites_passed": 1}, {"top_eV": 0.55, "neighbours_at_the_top_Å": "N 2.24, N 2.46, B 2.60, N 2.67, N 2.87, B 2.92", "next_site_eV": 0.28, "neighbours_there_Å": "N 2.26, N 2.48, N 2.54, N 2.58, B 2.59, N 2.59, N 2.63, B 2.69, B 2.75", "guest_moves_Å": 2.9, "film's_largest_move_Å": 0.2}, {"top_eV": 1.79, "neighbours_at_the_top_Å": "B 2.35, N 2.36, N 2.47, N 2.47, B 2.56, B 2.62, N 2.80", "next_site_eV": 0.94, "neighbours_there_Å": "N 2.30, B 2.47, B 2.53, N 2.54, N 2.57, N 2.65, B 2.69", "guest_moves_Å": 4.2, "film's_largest_move_Å": 0.6, "lesser_sites_passed": 1}], "film's_bonds_changed_at_the_end": {"broken": {"B–N": 1}, "made": {"B–N": 1}}, "lasting_change_in_the_film_eV": 0.17}}, "cell 2": {"search": "2 paths that a learned potential proposed, 220 pulls and 11 bands met 56 sites and 25 converged saddles, in 13,523 force calls, of which the last 5,608 gained little or nothing.", "barrier_eV": {"r²SCAN+rVV10": 3.2, "PBEsol": 2.94, "HSE06": 3.29, "DD-PBE0": 3.32}, "r²SCAN": {"lowest_site": {"film's_bonds_changed": {"broken": {"B–N": 3}, "made": {"B–N": 3, "B–B": 2}}, "neighbours_Å": "N 2.26, N 2.28, N 2.45, N 2.52, N 2.69", "guest's_Bader_charge_e": 1.57, "cell's_moment_μB": 0, "film's_strain_energy_eV": 1.03, "atoms_within_3.6_Å_of_the_guest_xyz": "N 1.58 -0.42 -1.56; N -0.70 0.44 -2.12; N 0.48 0.65 2.31; N -0.81 -2.01 1.30; N 1.58 -1.62 1.46; B 0.73 0.36 -2.60; B 1.35 -0.58 2.46; B -1.47 -2.51 0.13; B 0.56 -2.56 1.31; B 2.93 -0.56 -1.20; B 1.45 1.74 2.36; N -0.62 -3.14 -0.84; B -1.63 1.43 -2.51; B -1.56 -1.65 2.46; B -0.60 -0.63 -3.26; B -0.59 0.48 3.32; B -0.29 -2.69 -2.14; B 1.44 -1.34 -2.89; N -2.54 2.03 -1.51"}, "highest_top": {"distance_from_the_lowest_site_Å": 5.8, "film's_bonds_changed_since_then": {"made": {"B–N": 1}}, "neighbours_Å": "N 2.26, N 2.37, B 2.41, N 2.45, B 2.59, N 2.88", "guest's_Bader_charge_e": 1.52, "cell's_moment_μB": 0, "film's_strain_energy_eV": 2.27, "atoms_within_3.6_Å_of_the_guest_xyz": "N -0.45 -1.41 -1.71; N 1.64 0.16 -1.71; B 0.18 -0.19 -2.40; N -0.56 1.04 2.15; B -1.48 -0.16 2.12; B 0.92 1.04 2.30; B -1.72 -1.79 -1.13; N -0.74 -1.39 2.25; B 2.30 1.21 -0.95; N -0.84 0.83 -2.61; N 1.42 2.41 -0.66; N 1.55 -0.25 2.53; B 0.97 2.80 0.69; B -1.19 2.27 1.66; N -2.93 -0.92 -0.79; N -2.81 -0.04 1.63; N 1.65 2.21 1.89; B 0.41 -1.05 3.15; N -0.49 3.21 0.84; B -1.03 -2.77 1.96; B 0.31 -1.95 -2.95; B 2.50 -0.77 -2.41"}, "hops": [{"top_eV": 2.02, "neighbours_at_the_top_Å": "N 2.53, N 2.73, N 2.79, N 2.94", "next_site_eV": 1.54, "neighbours_there_Å": "N 2.41, N 2.54, N 2.55, N 2.56, N 2.59, N 2.96", "guest_moves_Å": 4.0, "film's_largest_move_Å": 0.2}, {"top_eV": 2.01, "top_is": "the highest point of a pull or a band, as no saddle converged", "neighbours_at_the_top_Å": "N 2.42, N 2.54, N 2.54, N 2.56, N 2.57, N 2.91", "next_site_eV": 1.27, "neighbours_there_Å": "N 2.42, N 2.46, N 2.49, N 2.62, N 2.74, N 2.81", "guest_moves_Å": 0.2, "film's_largest_move_Å": 0.7, "lesser_sites_passed": 1}, {"neighbours_at_the_top_Å": "N 2.26, N 2.37, B 2.41, N 2.45, B 2.59, N 2.88", "next_site_eV": 2.35, "neighbours_there_Å": "N 2.43, N 2.61, N 2.62, B 2.64, N 2.70, N 2.71, B 2.75, N 3.03", "guest_moves_Å": 5.0, "film's_largest_move_Å": 0.2, "lesser_sites_passed": 1}, {"top_eV": 3.01, "neighbours_at_the_top_Å": "N 2.47, N 2.52, B 2.65, N 2.73, B 2.75", "next_site_eV": 1.58, "neighbours_there_Å": "N 2.35, N 2.43, N 2.62, N 2.64, N 2.69, N 2.99", "guest_moves_Å": 5.6, "film's_largest_move_Å": 0.2}], "film's_bonds_changed_at_the_end": {"made": {"B–N": 1, "B–B": 1}}, "lasting_change_in_the_film_eV": 0.01}}, "cell 3": {"search": "4 paths that a learned potential proposed, 649 pulls (71 of them drawing together atoms of the film that had lost a bond) and 33 bands met 139 sites and 55 converged saddles, in 33,429 force calls, of which the last 14,403 gained little or nothing.", "barrier_eV": {"r²SCAN": 3.44, "r²SCAN+rVV10": 3.46, "PBEsol": 2.81, "HSE06": 3.23, "DD-PBE0": 3.25}, "r²SCAN": {"lowest_site": {"film's_bonds_changed": {"broken": {"B–N": 6}, "made": {"B–N": 7, "B–B": 1}}, "neighbours_Å": "N 2.35, N 2.40, B 2.62, N 2.65, N 2.66, N 2.66, N 2.75, N 2.89, N 2.91, N 3.07", "guest's_Bader_charge_e": 1.55, "cell's_moment_μB": 0, "film's_strain_energy_eV": 0.34, "atoms_within_3.6_Å_of_the_guest_xyz": "N -0.74 -0.20 -2.22; N 0.56 -2.24 0.65; B -0.22 2.43 0.96; N 0.86 1.60 -1.93; N 1.14 2.03 1.27; N -0.86 2.50 -0.35; B 0.50 0.39 -2.62; N 2.15 -1.35 -1.05; N -2.35 1.25 1.12; B -0.41 2.30 -1.71; B 1.40 -1.79 1.81; N 2.42 -0.79 1.41; B -2.20 1.95 -0.12; B 2.87 -0.66 -0.01; B -0.62 -2.94 0.23; N -0.25 0.91 2.92; B 1.75 -2.51 -0.27; B 1.06 1.35 2.58; B -1.31 1.83 2.16; N -0.70 -3.20 -1.23; B -1.50 -1.06 -3.00"}, "highest_top": {"distance_from_the_lowest_site_Å": 3.4, "film's_bonds_changed_since_then": {"made": {"B–N": 2}}, "neighbours_Å": "N 2.31, N 2.32, N 2.33, N 2.43, B 2.46, B 2.51, N 2.81", "guest's_Bader_charge_e": 1.52, "cell's_moment_μB": 0, "film's_strain_energy_eV": 2.36, "atoms_within_3.6_Å_of_the_guest_xyz": "N -0.86 2.12 0.28; N 1.36 -1.82 0.49; N 0.52 -1.38 -1.81; N -2.00 0.41 -1.32; B -1.45 1.68 -1.06; B 0.09 -2.35 0.86; B -0.88 1.68 1.71; B 1.77 -1.70 -1.02; B 2.02 -1.00 1.46; N 1.22 -0.39 2.50; N -1.80 0.69 2.09; N -0.80 -2.75 -0.20; N 2.67 -0.48 -1.17; B -0.47 -2.52 -1.64; B -2.37 -0.83 -1.90; N 0.34 1.92 2.49; N -0.41 -2.24 2.27; B 0.08 -1.10 3.02; B -0.14 -1.10 -3.05; B 1.36 1.03 2.95; N -1.51 -1.66 -2.69; B 3.55 -0.08 -0.14; N 3.32 -0.54 1.20"}, "hops": [{"top_eV": 3.44, "neighbours_at_the_top_Å": "N 2.31, N 2.32, N 2.33, N 2.43, B 2.46, B 2.51, N 2.81", "next_site_eV": 0.96, "neighbours_there_Å": "N 2.44, N 2.68, B 2.81, N 2.82, N 2.84", "guest_moves_Å": 6.7, "film's_largest_move_Å": 0.7}, {"top_eV": 1.18, "top_is": "the highest point of a pull or a band, as no saddle converged", "neighbours_at_the_top_Å": "N 2.39, N 2.41, B 2.69, N 2.78", "next_site_eV": 0.08, "neighbours_there_Å": "N 2.41, N 2.54, N 2.58, N 2.62, N 2.71, N 2.74, B 2.75", "guest_moves_Å": 2.1, "film's_largest_move_Å": 0.2, "lesser_sites_passed": 1}, {"top_eV": 2.18, "neighbours_at_the_top_Å": "N 2.49, B 2.60, N 2.65, B 2.93, N 2.99", "next_site_eV": 1.84, "neighbours_there_Å": "N 2.41, N 2.44, N 2.59, B 2.62, N 2.71, N 2.83", "guest_moves_Å": 5.3, "film's_largest_move_Å": 0.5}, {"top_eV": 2.07, "neighbours_at_the_top_Å": "N 2.37, B 2.50, N 2.62, N 2.76, B 2.92, B 3.00", "next_site_eV": 1.27, "neighbours_there_Å": "N 2.40, N 2.57, B 2.58, N 2.61, N 2.63, N 2.64, N 2.69", "guest_moves_Å": 3.0, "film's_largest_move_Å": 0.5}], "film's_bonds_changed_at_the_end": {"made": {"B–N": 1}}, "lasting_change_in_the_film_eV": 0.0}}}, "doubts": ["Some of these results are doubtful; see the notes after them."], "notes_on_the_results": {"doubts": ["At the lowest site in cell 1, the guest binds to or undoes a flaw of the cell's own (B with 4 bonds), which may hold some of the charge, and may be rarer in a real film."]}, "run_times": ["further relaxations at one charge, in r²SCAN at the searches' cutoff, in our DFT code, 3 runs (133 atoms): 1,631 to 3,258 s each on 8 vCPUs (AMD EPYC, AMD EPYC 9755, Intel Xeon).", "a stretch of the search for hops, in r²SCAN at the searches' cutoff, in our DFT code, 10 runs (133 atoms): 1,871 to 7,669 s each on 16 vCPUs (Intel Xeon, Intel Xeon 6975P-C, Intel Xeon Platinum 8488C).", "searches for saddles and their ends with a learned potential, and not DFT, 6 runs (133 atoms): 325 to 598 s each on one shared H100.", "saddles from proposed paths, in r²SCAN at the searches' cutoff, in our DFT code, 3 runs (133 atoms): 1,713 to 3,269 s each on 8 vCPUs (AMD EPYC, Intel Xeon).", "single points in r²SCAN, with the search for lower states, in our DFT code, 11 runs (132 to 133 atoms): 121 to 1,359 s each on 8 vCPUs (AMD EPYC, AMD EPYC 9755, Intel Xeon).", "single points in r²SCAN, then r²SCAN+rVV10, then PBEsol, with the search for lower states, in our DFT code, 6 runs (133 atoms): 65 to 144 s each on 8 vCPUs (AMD EPYC, AMD EPYC 9755, Intel Xeon).", "single points in HSE06, then DD-PBE0, with the search for lower states, in our DFT code, 6 runs (133 atoms): 13 to 25 s each on one H100.", "relaxations of the film with the guest taken out, in r²SCAN at the searches' cutoff, in our DFT code, 3 runs (132 atoms): 634 to 1,286 s each on 4 vCPUs (AMD EPYC 9755, Intel Xeon).", "bands that could complete a lower chain, in r²SCAN at the searches' cutoff, in our DFT code, 2 runs (133 atoms): 42 to 101 s each on one H100.", "a stretch of the search for hops, in r²SCAN at the searches' cutoff, in our DFT code (133 atoms): 1,387 s on one H100."]}